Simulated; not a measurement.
{"formula": "Ac2BiNiO6", "space_group": "C2/m", "property": "relaxed structure and formation energy", "method": {"name": "r²SCAN+U (U = 2.4 eV on Ni)", "program": "dft", "known_error": "On oxides and halides with a U in our tests, it missed measured formation enthalpies by 0.03 eV per atom and volumes by 1% on average."}, "notes": ["A learned potential took the relaxation's first steps, and DFT finished it. No distortion of lower symmetry was looked for, except any that an order of spins or orbitals brings, so the crystal may be unstable against one.", "The values with spin–orbit coupling rest on a further run, with no atom moved and the spins started along c. All the others leave it out. In our tests on four compounds of Pb, formation energies lay 0.12 eV per atom below measured enthalpies on average without the coupling, and 0.03 below with it.", "The hull is built from a list of measured and predicted phases of these elements, in the same method. Most of those were relaxed by a learned potential and then loosely by DFT, which in a few left the potential's cell as it was.", "The energies of the metals with a U, and of O₂, F₂ and Cl₂, each have a shift that is fitted to measured formation enthalpies.", "The states at the Fermi level are averaged over about 0.1 eV.", "A label such as O1 counts that element's sites, in the structure's order.", "The formation energy is relative to rhombohedral Bi, Ni's fitted energy, fcc Ac and O₂'s fitted energy.", "Our list of phases has no other structure of this formula, so none was compared.", "Actinium has no stable isotope, so this crystal is radioactive.", "r²SCAN+U can choose the wrong magnetic order, or give one to a crystal that really has none."], "caution": "Some of these results are doubtful; see the notes after them.", "values": {"formation_energy_eV_per_atom": -2.45, "energy_above_hull_meV_per_atom": 93, "band_gap_eV": 0.0, "states_at_fermi_level_per_eV_per_atom": 0.13, "unenhanced_sommerfeld_coefficient_mJ_per_K2_per_mol_of_atoms": 0.31, "density_g_per_cm3": 9.35, "volume_Å3_per_atom": 14.52, "magnetic_order": "ferromagnetic", "kind_of_order_is_decided_in_this_method": true, "net_moment_μB_per_formula_unit": 1.13, "formation_energy_with_spin_orbit_eV_per_atom": -2.399, "band_gap_with_spin_orbit_eV": 0.0, "states_at_fermi_level_with_spin_orbit_per_eV_per_atom": 0.13, "dimensions_of_bonding": 3, "is_polar": false, "nearest_neighbours_Å": {"Ni–O": 2.05, "Bi–O": 2.22, "Ac–O": 2.5}, "neighbours": {"Bi": "6 O (4 at 2.22 and 2 at 2.23 Å) [BiO₆ octahedron, angles 85 to 95°]", "Ni": "6 O (4 at 2.05 and 2 at 2.12 Å) [NiO₆ octahedron]", "Ac": "9 O (5 at 2.50 to 2.60 and 4 at 2.99 to 3.28 Å) [3 more O at 3.41 to 3.45 Å]", "O1": "1 Ni at 2.12 Å, 1 Bi at 2.23 Å (Ni–O–Bi 150°) and 3 Ac (1 at 2.50 and 2 at 2.99 Å)", "O2": "1 Ni at 2.05 Å, 1 Bi at 2.22 Å (Ni–O–Bi 155°) and 3 Ac (1 at 2.58, 1 at 2.60 and 1 at 3.28 Å)"}, "shortest_distances_of_other_pairs_Å": {"Ni–Ac": 3.54, "Bi–Ac": 3.59}, "lowest_mixture_of_other_formulas": [{"formula": "AcNiO3", "space_group": "Pm-3m", "share_of_atoms": 0.5, "formation_energy_eV_per_atom": -2.481, "structure_is_from": "the Materials Project"}, {"formula": "Ac10Bi8O27", "space_group": "P1", "share_of_atoms": 0.346, "formation_energy_eV_per_atom": -2.729, "structure_is_by_analogy": true}, {"formula": "Ac3Bi5O12", "space_group": "I-43m", "share_of_atoms": 0.154, "formation_energy_eV_per_atom": -2.325, "structure_is_by_analogy": true}], "energy_above_that_mixture_meV_per_atom": 93}, "structure": {"cell": {"a": 10.151, "b": 5.83, "c": 5.947, "beta": 124.4}, "sites": [["Bi", "2a", 0, 0, 0], ["Ni", "2d", 0, 0.5, 0.5], ["Ac", "4i", 0.246, 0, 0.7311], ["O", "4i", 0.2585, 0, 0.163], ["O", "8j", 0.0561, 0.2576, 0.3169]], "relaxed_in": "r²SCAN+U (U = 2.4 eV on Ni)", "before_relaxation": {"source": "a calculated one from the Alexandria database", "space_group": "C2/m", "cell": {"a": 10.254, "b": 5.881, "c": 5.98, "beta": 123.96}, "sites": [["Bi", "2a", 0, 0, 0], ["Ni", "2d", 0, 0.5, 0.5], ["Ac", "4i", 0.2457, 0, 0.7272], ["O", "4i", 0.2575, 0, 0.1553], ["O", "8j", 0.0611, 0.2579, 0.3223]]}}, "notes_on_the_results": {"notes": ["Through its 6 O, Bi shares faces with 2 Ac, edges with 6 Ac, and corners with 6 Ni. Through its 6 O, Ni shares faces with 4 Ac, edges with 2 Ac, and corners with 6 Bi and 2 Ac. Through its 9 O, Ac shares faces with 1 Bi, 2 Ni and 1 Ac, edges with 3 Bi, 1 Ni and 4 Ac, and corners with 1 Ni and 6 Ac.", "Occupations of the d shells' natural orbitals, out of 1 for each spin, with U = 2.4 eV on Ni: Ni, majority 1.00 × 3, 0.97 × 2 and minority 1.00, 0.99 × 2, 0.18, 0.16.", "The electrons with a U may settle in several states, and this is the lowest that a search found in this cell.", "It has no gap, as the valence and conduction bands overlap, by at least 0.68 eV.", "With spin–orbit coupling it has no gap, as the valence and conduction bands, of both spins together, overlap by at least 0.71 eV. Without it there is none, as they overlap by at least 0.68 eV. The two overlaps come from different k-points, so a change in them needn't all be the coupling's.", "The crystal comes out as a metal with its U, which suits insulators: a U favours moments, and an order of charges or orbitals that would open a gap can be missed."]}, "run_times": {"relaxation_and_ground_state": ["The learned potential PET-OMat, first guess at the structure, which DFT may not use (10 atoms): 7 s on 4 vCPUs (Intel Xeon).", "r²SCAN+U single point, 8 runs (10 atoms): from 21 s (5×5×5 k-mesh, light settings) to 71 s (192 k-points, spin-polarised, light settings) on 4 vCPUs (Intel Xeon), summing to 5.8 min.", "r²SCAN+U single point, 12 runs (spin-polarised): from 18 s (20 atoms, 64 k-points, light settings) to 6.6 min (40 atoms, 84 k-points) on 16 vCPUs, summing to 23 min.", "r²SCAN+U single point, 2 runs (40 atoms, spin-polarised): 7.2 min (128 k-points) and 16 min (256 k-points) on 32 vCPUs (Intel Xeon).", "r²SCAN+U search for the lowest filling of the orbitals, 2 runs (10 atoms, 16 k-points, spin-polarised, light settings): 21 to 27 s each on 4 vCPUs (Intel Xeon).", "r²SCAN+U search for the lowest filling of the orbitals (40 atoms, 9 k-points, spin-polarised, light settings): 3.9 min on 16 vCPUs (Intel Xeon).", "r²SCAN+U relaxation, 4 runs (spin-polarised): from 2.7 min (10 atoms, 300 k-points, 7 steps) to 65 min (40 atoms, 84 k-points, 21 steps) on 16 vCPUs (Intel Xeon), summing to 93 min.", "r²SCAN+U single point with band energies, 5 runs (10 atoms, 1,024 k-points, spin-polarised): from 1.9 min to 4.2 min (both of those: bands at 15 k-points) on 16 vCPUs (Intel Xeon), summing to 15 min.", "r²SCAN+U single point with density of states (10 atoms, 5×5×5 k-mesh, 10×10×10 k-mesh for the density of states, spin-polarised): 50 s on 16 vCPUs (Intel Xeon).", "r²SCAN+U+SOC single point with density of states (10 atoms, 5×5×5 k-mesh, 10×10×10 k-mesh for the density of states): 4.8 min on 16 vCPUs (Intel Xeon).", "r²SCAN+U+SOC single point with band energies (10 atoms, 5×5×5 k-mesh, bands at 15 k-points): 2.0 min on 16 vCPUs (Intel Xeon).", "Together these used 51 vCPU-hours."]}}